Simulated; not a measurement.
{"formula": "C18H14F4N2O2", "space_group": "P-1", "property": "effective masses", "method": {"name": "r²SCAN+rVV10 without spin–orbit coupling or phonons, as the bare bands' conductivity masses, averaged over each edge's carriers at 300 K", "program": "The DFT code and BoltzTraP2 26.3.1"}, "notes": ["A carrier's mass is the harmonic mean over directions.", "The distance to the next band is the least at one k-point, among the states within 0.1 eV of the edge.", "A density-of-states mass gives the effective density of states at 300 K, and can lie under the conductivity mass where a band isn't parabolic.", "Values are capped at 50 mₑ. A heavier mass is only rough, and the interpolation's noise can make it far too light.", "Coordinates of k are in the reciprocal axes of the conventional cell.", "The remaining notes are on the crystal's structure and ground state.", "In a crystal of molecules, the gap in r²SCAN+rVV10 was typically 35 to 45% narrower than by G₀W₀ in our tests."], "values": {"electron_mass_mₑ": 8.7, "electron_masses_by_direction_mₑ": {"at 29° from a": 5.1, "along [1−11]": 8.8, "at 17° from [1−1−1]": 27}, "electron_density_of_states_mass_mₑ": 6.6, "effective_density_of_conduction_states_at_300_K_per_cm3": 4.2e+20, "conduction_bottom_at": "zone-boundary point k = (0.5, 0, 0)", "distance_to_the_next_conduction_band_eV": 0.2, "hole_mass_mₑ": 15, "hole_masses_by_direction_mₑ": {"along b": 5.1, "at 21° from a": "over 50", "at 10° from the normal to the ab plane": "over 50"}, "hole_density_of_states_mass_mₑ": 13, "effective_density_of_valence_states_at_300_K_per_cm3": 1.1e+21, "valence_top_at": "zone-boundary point k = (0.5, 0.5, 0)", "distance_to_the_next_valence_band_eV": 0.87}, "structure": {"cell": {"a": 6.084, "b": 7.36, "c": 8.913, "alpha": 87.63, "beta": 75.53, "gamma": 71.25}, "sites": [["C", "2i", 0.0079, 0.31, 0.2816], ["C", "2i", 0.0591, 0.2299, 0.4183], ["C", "2i", 0.0746, 0.8929, 0.4882], ["C", "2i", 0.13, 0.4298, 0.2037], ["C", "2i", 0.2416, 0.268, 0.4667], ["C", "2i", 0.3568, 0.3861, 0.38], ["C", "2i", 0.3504, 0.027, 0.9031], ["C", "2i", 0.3779, 0.8734, 0.9995], ["C", "2i", 0.47, 0.1606, 0.901], ["H", "2i", 0.0879, 0.4992, 0.1001], ["H", "2i", 0.1287, 0.7171, 0.7634], ["H", "2i", 0.1186, 0.8513, 0.3653], ["H", "2i", 0.2429, 0.8715, 0.5202], ["H", "2i", 0.2886, 0.2119, 0.5729], ["H", "2i", 0.4991, 0.4194, 0.4141], ["H", "2i", 0.4557, 0.6101, 0.1925], ["O", "2i", 0.4292, 0.3123, 0.8117], ["N", "2i", 0.3015, 0.4687, 0.252], ["F", "2i", 0.2031, 0.0476, 0.8087], ["F", "2i", 0.2605, 0.7483, 0.9931]], "relaxed_in": "r²SCAN+rVV10", "starting_structure": "a measured one from the Crystallography Open Database"}, "ground_state": {"method": "r²SCAN+rVV10", "program": "dft", "energy_above_hull_meV_per_atom": 322, "magnetic_order": "none"}, "notes_on_the_results": {"notes": ["Holes, whose edge lies at the zone-boundary point k = (0.5, 0.5, 0): 5.14 mₑ along b, 180 at 21° from a and 300 at 10° from the normal to the ab plane, with a harmonic mean of 14.7. Their density-of-states mass, with all bands and valleys, is 12.5 mₑ. At the edge's own wavevector, the next band lies 1.00 eV lower. Among the states within 0.1 eV of the edge, that vertical distance falls to about 0.87 eV.", "The remaining notes are on the crystal's structure and ground state.", "Its volume ends 5% smaller than in the measured structure from which it began. The calculation leaves out thermal and zero-point expansion."], "on_the_method": {"known_error": "We have no test on crystals of molecules or on bands as narrow as its electrons' and holes', whose masses depend strongly on the functional, and whose real carriers often hop as small polarons."}}, "run_times": {"this_property": ["r²SCAN+rVV10 single point with band energies, 4 runs (40 atoms, 32 k-points): from 14 s (bands at 85 k-points) to 40 s (bands at 320 k-points) on 16 vCPUs (AMD EPYC), summing to 1.9 min.", "BoltzTraP2, band interpolation and Boltzmann transport (40 atoms, 4 bands, 348 irreducible k-points): 3 s on 4 vCPUs (Intel Xeon).", "Together these used 30 vCPU-minutes."]}}